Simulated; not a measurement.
{"formula": "PtO2", "space_group": "Cmce", "property": "spin–orbit splittings at the band edges", "method": {"name": "r²SCAN with spin–orbit coupling", "program": "dft", "known_error": "In our tests on 11 semiconductors with no atom heavier than tellurium, r²SCAN's split-off energies were typically 5% under the measured ones (in Carrier and Wei, arXiv:cond-mat/0403409), while its gaps are usually too narrow, and its spin splittings have had only one test against measurement (Sakano et al., arXiv:1205.3005)."}, "notes": ["The bands, and so the gap, were made self-consistent with spin–orbit coupling, with no atom moved.", "The crystal has an inversion, which with time reversal keeps every level twofold, so no band's spins are split.", "Coordinates of k are in the reciprocal axes of the conventional cell.", "The remaining notes are on the crystal's structure and ground state.", "In our tests on compounds of Rh, Ir, Pd, Pt or Au with oxygen or a halogen, the gap in r²SCAN+rVV10 was typically 30 to 50% narrower than HSE06's, which may itself be too wide."], "caution": "The crystal's structure or ground state is in some doubt; see the notes after the results.", "structure": {"cell": {"a": 3.129, "b": 5.376, "c": 8.458}, "sites": [["Pt", "4a", 0, 0, 0], ["O", "8f", 0, 0.1656, 0.3895]], "relaxed_in": "r²SCAN+rVV10", "starting_structure": "a calculated one from the Alexandria database"}, "values": {"r²SCAN_gap_without_the_coupling_eV": 1.78, "r²SCAN_gap_with_the_coupling_eV": 1.79, "valence_top_at": "near k = (0.02, 0.25, 0.17)", "conduction_bottom_at": "near k = (0.35, 0.34, 0)", "valence_spin_splitting_meV": 0, "valence_spin_splitting_coefficient_α_eV_Å": 0, "conduction_spin_splitting_meV": 0, "conduction_spin_splitting_coefficient_α_eV_Å": 0}, "measured": ["Measured on PtO2 (P-3m1): band gap 1.8 eV (nanostructure, quoted from Jin et al.).", "Measured on PtO2 (P-3m1): band gap 1.3 eV (film, optical)."], "ground_state": {"method": "r²SCAN+rVV10", "program": "dft", "energy_above_hull_meV_per_atom": 83, "magnetic_order": "none"}, "notes_on_the_results": {"notes": ["Without the coupling, neither edge is a threefold level that lies clear of the other bands, so no split-off energy is given.", "The remaining notes are on the crystal's structure and ground state.", "The crystal's relaxation moved far from the starting structure.", "The crystal's relaxation began in space group C2/c with 6 atoms in the primitive cell, and ended within 0.03 Å of the higher symmetry of space group Cmce.", "The crystal lies 83 meV per atom above another structure of this formula, a measured one (COD 1530633) in space group Pnnm."]}, "run_times": {"this_property": ["r²SCAN single point, 2 runs (6 atoms): 4 s (120 k-points) and 5 s (576 k-points) on 4 vCPUs (AMD EPYC).", "r²SCAN single point with band energies, 3 runs (6 atoms, 120 k-points): from 3 s (bands at 42 k-points) to 5 s (bands at 183 k-points) on 4 vCPUs (AMD EPYC), summing to 12 s.", "r²SCAN+SOC single point with band energies (6 atoms, 120 k-points, with a search for the band edges over many further k-points): 6 s on 16 vCPUs (AMD EPYC).", "Together these used 3.0 vCPU-minutes."]}}